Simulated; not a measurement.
{"formula": "Ba5Nb4O15", "space_group": "P-3m1", "property": "phonon spectrum", "method": {"name": "harmonic phonons by finite displacements in r²SCAN", "program": "The DFT code for the forces and phonopy 4.13 for the interpolation, with our own scripts for the force constants and sums", "known_error": "In our tests of r²SCAN on insulators without moments, the highest optical frequency at Γ, without any longitudinal shift, was typically 1.3% from the measured one (91 crystals) and the entropy at 298 K 1.2% (62), with nine in ten within about 6 and 4%, but one soft polar mode was 30% too low."}, "notes": ["The force constants are from frozen waves at 4 distinct wavevectors, on a superlattice that is at least 11 Å across.", "The LO–TO splitting is from Born charges and ε∞ found by perturbation theory with r²SCAN.", "The optical frequencies at Γ are without the shift of the longitudinal modes.", "The sums over the modes are given whether or not the crystal survives to each temperature, and leave out anharmonicity and thermal expansion.", "An instability between the calculated wavevectors could be missed, as could a weak one to a uniform strain.", "The Debye temperature is that of a Debye spectrum with the same mean frequency, and can lie far from the usual one, which rests on the sound waves.", "The dispersion's lines are in the reciprocal axes of the conventional cell, and run from Γ up to the wave that doubles the primitive cell. A point with * is interpolated, which is least sure for the lowest branches, and can make a real mode imaginary. At ζ = 0 the longitudinal modes have their shift for that direction.", "The remaining notes are on the crystal's structure and ground state.", "In a wide-gap oxide of Ti, V, Nb, Ta, Mo or W, the gap in r²SCAN is typically 0 to 15% below the measured edge of absorption, by our tests."], "values": {"has_imaginary_modes": false, "highest_frequency_cm-1": 855, "optical_frequencies_at_gamma_cm-1": [66, 66, 80, 80, 94, 95, 96, 104, 107, 107, 108, 108, 111, 111, 113, 121, 131, 135, 135, 148, 148, 153, 153, 168, 168, 168, 188, 188, 188, 221, 234, 234, 236, 237, 237, 272, 272, 272, 281, 303, 303, 315, 318, 318, 351, 351, 382, 382, 410, 413, 413, 421, 421, 437, 478, 478, 537, 537, 539, 539, 558, 683, 683, 693, 693, 758, 780, 849, 849], "highest_longitudinal_frequency_at_gamma_cm-1": 855, "frequencies_at_zone_boundary_cm-1": {"A": [35, 35, 44, 44, 64, 82, 86, 96, 96, 97, 97, 98, 108, 108, 113, 113, 117, 118, 118, 136, 137, 137, 149, 149, 152, 152, 165, 165, 177, 185, 189, 189, 228, 232, 232, 237, 240, 240, 264, 264, 272, 279, 311, 311, 328, 328, 338, 338, 385, 385, 407, 410, 413, 413, 419, 435, 435, 478, 478, 536, 536, 540, 540, 683, 683, 691, 693, 693, 760, 785, 849, 855], "M": [66, 71, 73, 80, 86, 89, 92, 95, 100, 100, 100, 103, 104, 105, 116, 120, 141, 145, 146, 148, 156, 165, 165, 166, 184, 186, 190, 198, 202, 208, 209, 213, 218, 241, 253, 254, 270, 270, 281, 284, 291, 293, 326, 333, 333, 338, 344, 347, 353, 360, 383, 397, 397, 404, 428, 430, 448, 453, 466, 482, 536, 539, 591, 601, 684, 694, 745, 750, 768, 791, 835, 837], "L": [68, 71, 72, 73, 88, 89, 92, 96, 98, 99, 101, 101, 103, 103, 129, 131, 136, 143, 144, 145, 155, 158, 159, 170, 182, 189, 194, 197, 206, 208, 210, 213, 217, 240, 244, 252, 269, 272, 286, 296, 296, 297, 313, 316, 336, 339, 342, 352, 357, 360, 383, 395, 397, 405, 429, 434, 449, 453, 466, 475, 535, 540, 594, 599, 684, 694, 745, 752, 767, 788, 835, 837]}, "dispersion_cm-1": {"(ζ, 0, 0)": {"ζ = 0": [0, 0, 0, 66, 74, 80, 80, 94, 95, 96, 104, 107, 107, 108, 110, 111, 113, 121, 131, 135, 135, 148, 148, 153, 153, 168, 168, 168, 169, 188, 188, 221, 227, 234, 234, 236, 237, 270, 272, 272, 281, 303, 303, 315, 318, 318, 351, 351, 382, 382, 393, 410, 413, 413, 421, 421, 437, 479, 486, 537, 539, 539, 558, 611, 683, 683, 693, 758, 780, 783, 849, 849], "ζ = 1/4*": [48, 49, 64, 68, 81, 89, 91, 95, 96, 99, 105, 108, 108, 114, 115, 119, 123, 134, 138, 148, 148, 155, 155, 163, 163, 169, 177, 185, 194, 196, 200, 211, 226, 229, 242, 247, 259, 273, 280, 283, 285, 298, 305, 308, 323, 328, 345, 348, 370, 373, 396, 404, 405, 408, 427, 429, 442, 468, 473, 496, 537, 538, 588, 606, 683, 693, 713, 758, 772, 789, 843, 844], "ζ = 1/2": [66, 71, 73, 80, 86, 89, 92, 95, 100, 100, 100, 103, 104, 105, 116, 120, 141, 145, 146, 148, 156, 165, 165, 166, 184, 186, 190, 198, 202, 208, 209, 213, 218, 241, 253, 254, 270, 270, 281, 284, 291, 293, 326, 333, 333, 338, 344, 347, 353, 360, 383, 397, 397, 404, 428, 430, 448, 453, 466, 482, 536, 539, 591, 601, 684, 694, 745, 750, 768, 791, 835, 837]}, "(ζ, ζ, 0)": {"ζ = 0": [0, 0, 0, 66, 74, 80, 80, 94, 95, 96, 104, 107, 107, 108, 110, 111, 113, 121, 131, 135, 135, 148, 148, 153, 153, 168, 168, 168, 169, 188, 188, 221, 227, 234, 234, 236, 237, 270, 272, 272, 281, 303, 303, 315, 318, 318, 351, 351, 382, 382, 393, 410, 413, 413, 421, 421, 437, 479, 486, 537, 539, 539, 558, 611, 683, 683, 693, 758, 780, 783, 849, 849], "ζ = 1/3*": [65, 72, 72, 91, 91, 92, 94, 94, 96, 96, 96, 105, 105, 106, 115, 135, 141, 141, 152, 152, 159, 164, 182, 182, 189, 191, 200, 200, 203, 203, 217, 228, 234, 234, 253, 253, 253, 268, 268, 290, 306, 306, 328, 328, 335, 340, 340, 352, 352, 357, 357, 397, 401, 401, 428, 428, 457, 457, 457, 462, 537, 537, 594, 607, 686, 686, 756, 756, 775, 775, 830, 837], "ζ = 1/2": [66, 71, 73, 80, 86, 89, 92, 95, 100, 100, 100, 103, 104, 105, 116, 120, 141, 145, 146, 148, 156, 165, 165, 166, 184, 186, 190, 198, 202, 208, 209, 213, 218, 241, 253, 254, 270, 270, 281, 284, 291, 293, 326, 333, 333, 338, 344, 347, 353, 360, 383, 397, 397, 404, 428, 430, 448, 453, 466, 482, 536, 539, 591, 601, 684, 694, 745, 750, 768, 791, 835, 837]}, "(0, 0, ζ)": {"ζ = 0": [0, 0, 0, 66, 66, 80, 80, 95, 96, 104, 107, 107, 108, 108, 111, 111, 112, 113, 123, 135, 135, 145, 148, 148, 153, 153, 168, 168, 168, 188, 188, 188, 225, 234, 234, 236, 237, 237, 272, 272, 272, 281, 303, 303, 318, 318, 351, 351, 382, 382, 405, 412, 413, 413, 421, 431, 437, 479, 479, 537, 537, 539, 539, 683, 683, 692, 693, 693, 758, 787, 849, 855], "ζ = 1/4*": [20, 20, 38, 57, 57, 87, 87, 87, 95, 104, 104, 106, 108, 108, 113, 113, 113, 115, 121, 136, 136, 139, 148, 148, 153, 153, 166, 166, 174, 187, 188, 188, 226, 233, 233, 237, 239, 239, 267, 267, 272, 280, 308, 308, 321, 321, 346, 346, 384, 384, 406, 411, 413, 413, 420, 432, 437, 478, 478, 537, 537, 539, 539, 683, 683, 691, 693, 693, 759, 786, 849, 855], "ζ = 1/2": [35, 35, 44, 44, 64, 82, 86, 96, 96, 97, 97, 98, 108, 108, 113, 113, 117, 118, 118, 136, 137, 137, 149, 149, 152, 152, 165, 165, 177, 185, 189, 189, 228, 232, 232, 237, 240, 240, 264, 264, 272, 279, 311, 311, 328, 328, 338, 338, 385, 385, 407, 410, 413, 413, 419, 435, 435, 478, 478, 536, 536, 540, 540, 683, 683, 691, 693, 693, 760, 785, 849, 855]}}, "density_of_states": {"bin_width_cm-1": 50, "percent_of_modes": [1, 13, 15, 12, 9, 8, 9, 6, 7, 4, 3, 1, 1, 3, 1, 4, 3, 0]}, "mean_frequency_cm-1": 309, "mean_frequency_by_element_cm-1": {"Ba": 105, "Nb": 253, "O": 392}, "debye_temperature_of_the_mean_frequency_K": 593, "widest_gap_cm-1": 39, "branch_groups": [{"branches": 70, "range_cm-1": [0, 791], "kinetic_energy_percent": {"O": 62, "Ba": 21, "Nb": 17}}, {"branches": 2, "range_cm-1": [830, 855], "kinetic_energy_percent": {"O": 95}}], "zero_point_energy_meV_per_atom": 57.5, "vibrational_free_energy_meV_per_atom": {"50 K": 57, "100 K": 55, "200 K": 43, "298 K": 22, "600 K": -79, "1000 K": -269}, "vibrational_entropy_J_per_K_mol_atoms": {"50 K": 2.0, "100 K": 7.0, "200 K": 16.4, "298 K": 23.8, "600 K": 39.2, "1000 K": 51.5}, "isochoric_heat_capacity_J_per_K_mol_atoms": {"50 K": 4.4, "100 K": 10.2, "200 K": 16.9, "298 K": 20.2, "600 K": 23.4, "1000 K": 24.4}, "isochoric_specific_heat_at_298_K_J_per_g_K": 0.373, "mean_on_site_force_constant_N_per_m": {"Ba": 107, "Nb": 509, "O": 184}, "rms_displacement_along_one_axis_at_298_K_Å": {"Ba": 0.083, "Nb": 0.062, "O": 0.092}, "rms_displacement_along_one_axis_at_0_K_Å": {"Ba": 0.036, "Nb": 0.032, "O": 0.06}, "rms_displacement_by_axis_at_298_K_Å": {"Ba": {"c": 0.083, "perpendicular to c": 0.083}, "Nb": {"c": 0.059, "perpendicular to c": 0.064}, "O": {"c": 0.089, "perpendicular to c": 0.093}}}, "structure": {"cell": {"a": 5.812, "c": 11.82}, "sites": [["Ba", "1a", 0, 0, 0], ["Ba", "2d", "1/3", "2/3", 0.2084], ["Ba", "2d", "1/3", "2/3", 0.5708], ["Nb", "2c", 0, 0, 0.3169], ["Nb", "2d", "1/3", "2/3", 0.8949], ["O", "3e", 0.5, 0, 0], ["O", "6i", 0.1634, 0.8366, 0.387], ["O", "6i", 0.1697, 0.8303, 0.8082]], "relaxed_in": "r²SCAN", "starting_structure": "a measured one from the Crystallography Open Database"}, "ground_state": {"method": "r²SCAN", "program": "dft", "energy_above_hull_meV_per_atom": 0, "magnetic_order": "none"}, "notes_on_the_results": {"notes": ["The zone's boundary is listed only where a wave doubles the cell. The softest mode there has 45% of its kinetic energy on Ba, 28% on Nb and 27% on O, and moves the atoms mostly perpendicular to c."]}, "run_times": {"this_property": ["r²SCAN single point (24 atoms, 72 k-points): 17 s on 4 vCPUs (AMD EPYC).", "r²SCAN single point, 77 runs: from 10 s (24 atoms, 72 k-points) to 62 s (48 atoms, 36 k-points) on 16 vCPUs, summing to 33 min.", "r²SCAN DFPT permittivity and Born charges with their ground state (24 atoms, 36 k-points, further k-points of its own for the field's response): 16 s on 16 vCPUs (AMD EPYC).", "phonopy, phonon spectrum and thermal properties from given force constants (24 atoms): 5 s on 4 vCPUs (AMD EPYC).", "phonopy, phonon density of states from given force constants (24 atoms): 3 s on 4 vCPUs (AMD EPYC).", "phonopy, phonon dispersion from given force constants (24 atoms): 2 s on 4 vCPUs (AMD EPYC).", "Together these used 8.8 vCPU-hours."]}}